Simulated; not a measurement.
{"formula": "Tl7Sb2", "space_group": "Im-3m", "property": "electric field gradients and quadrupole couplings", "method": {"name": "r²SCAN+rVV10", "program": "dft", "known_error": "In our tests on 74 crystals, 83 quadrupole couplings of various elements lay typically 10% from the measured ones, and within 25% four times in five, though small ones can be far off."}, "notes": ["Spin–orbit coupling is left out, which can move the gradients at and beside Tl and Sb. In our tests it moved some heavy elements' by next to nothing, and Bi's in Bi₂Se₃ by over half."], "caution": "Some of these results are doubtful; see the notes after them.", "structure": {"cell": {"a": 11.706}, "sites": [["Tl", "2a", 0, 0, 0], ["Tl", "16f", 0.1702, 0.1702, 0.1702], ["Tl", "24h", 0, 0.35, 0.35], ["Sb", "12e", 0.3042, 0, 0]], "relaxed_in": "r²SCAN+rVV10", "starting_structure": "a calculated one from the Materials Project"}, "values": {"sites": null}, "ground_state": {"method": "r²SCAN+rVV10", "program": "dft", "energy_above_hull_meV_per_atom": 7, "magnetic_order": "none"}, "notes_on_the_results": {"notes": ["The gradients are for atoms at rest. Vzz is the tensor's principal value of largest size, in 10²¹ V/m², and η its asymmetry. C_Q is the size of eQVzz/h, for ¹²¹Sb, which has spin 5/2 and Q = −543 mb (Stone, IAEA, INDC(NDS)-0833, 2021). A site's number counts its element's sites in the structure's order. None is given as a value, since a gradient at Sb didn't settle.", "The gradient at Sb didn't settle, since its Vzz of about −0.74 changes by 0.81 on a coarser mesh of k-points.", "Vzz at other sites: Tl1 0 by symmetry, Tl2 +1.14, Tl3 −7.50.", "At another element's site that isn't called unsure, a coarser mesh of k-points may change the gradient by up to a quarter, or by 0.04 × 10²¹ V/m² where it is small."]}, "run_times": {"this_property": ["r²SCAN+rVV10 single point with electric field gradients, 2 runs (27 atoms): 15 s (4×4×4 k-mesh) and 16 s (5×5×5 k-mesh) on 16 vCPUs (AMD EPYC)."]}}